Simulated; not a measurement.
{"material": "amorphous B₀.₉Nb₀.₁O₁.₆ on 4H-SiC", "family": "amorphous insulators on GaN and silicon carbide", "design": {"channel": "4H-SiC", "host": "B", "guest": "Nb", "share": 0.1, "nitrogen": 0}, "what": "one periodic stack of amorphous B₀.₉Nb₀.₁O₁.₆ and 4H-SiC(0001), with two interfaces", "formula": "Nb5B41C120H24O86Si120", "method": "Quenched from the melt with the learned potential PET-MAD, and partly relaxed in r²SCAN with the channel's inner planes held. The barriers use this stack's line-up, HSE06 edges for the channel, and dielectric-dependent PBE0 edges for the vibrating glass. The channel is two mirrored halves, whose backs are capped with hydrogen and face each other across a gap.", "check_against_measurements": {"summary": "Barriers for holes were compared with 18 photoemission values from three groups, mostly of simple oxides on GaN. A change of insulator within one group's values was 0.63 eV off, against 1.03 eV for predicting no change, but among the metal oxides alone it was hardly better than predicting no change. Barriers for electrons failed the same check (1.6 eV off, no better than no change), and oxynitrides, the interface's own dipole and the other properties are unchecked.", "properties": {"barrier for holes": {"bar": "missed, with an error in a change of 0.63 eV, where 0.5 was allowed and predicting no change gives 1.03", "least_change_taken_as_resolved": "0.65 eV"}}, "failed": {"barrier for electrons": "an error in a change of 1.63 eV, against a bar of 0.50 and 1.60 for predicting no change"}}, "known_limit": "Against 12 measured cases on GaN and SiC, ten of this method's conduction edges were within about 0.8 eV, as often high as low. MgO's was about 3 eV too low, and that of an oxide of Al and Ti 1.5 eV too high. So a change in the barrier for electrons between insulators was no better than predicting none.", "caveats": ["By our own rule, a cell is partly crystallised if its cations' strongest Bragg peak is over half a perfect crystal's. Glassy ones have 0.15 to 0.4 of it, and some lie between.", "The hybrid's gaps of these glasses can miss those of real films by about 2 eV either way. Silica's is 9.9 eV against a measured 8.9 (Afanas'ev and Stesmans, 2000), and MgO's barriers on GaN are 2.3 eV for holes and 0.1 for electrons, against a measured 1.2 and 2.8 (Supardan and colleagues, 2019)."], "quench_ps": 13.8, "partly_crystallised": false, "strongest_bragg_peak_of_the_cations": 0.153, "barriers_ev": {"electrons": 1.023, "holes": 3.804}, "r2scan_gap_at_one_k_point_ev": 2.043, "largest_force_left_ev_angstrom": 0.254, "structure_from_learned_potential": {"lattice_angstrom": [[9.228, 5.328, 0.0], [-9.228, 5.328, 0.0], [0.0, 0.0, 46.957]], "sites_fractional": [["Si", 0.0027, 0.5139, 0.5847], ["Si", 0.1686, 0.835, 0.5826], ["Si", 0.006, 0.0068, 0.5834], ["Si", 0.1671, 0.3293, 0.5839], ["Si", 0.3325, 0.6651, 0.5841], ["Si", 0.3401, 0.1706, 0.5825], ["Si", 0.5, 0.5, 0.5833], ["Si", 0.6702, 0.8331, 0.5839], ["Si", 0.5002, 0.9984, 0.5835], ["Si", 0.662, 0.3337, 0.5835], ["Si", 0.8305, 0.6722, 0.5833], ["Si", 0.833, 0.1698, 0.5855], ["C", 0.17, 0.6697, 0.5693], ["C", 0.3352, 0.0011, 0.57], ["C", 0.1713, 0.168, 0.5693], ["C", 0.3319, 0.4984, 0.5709], ["C", 0.5017, 0.832, 0.5711], ["C", 0.5011, 0.3365, 0.5688], ["C", 0.6643, 0.6668, 0.5694], ["C", 0.8357, 0.0038, 0.5712], ["C", 0.6669, 0.1678, 0.5708], ["C", 0.8308, 0.5024, 0.5714], ["C", 0.0006, 0.8363, 0.5704], ["C", 0.0012, 0.3392, 0.5729], ["Si", 0.1673, 0.6668, 0.5297], ["Si", 0.3336, 0.0, 0.5299], ["Si", 0.1676, 0.1668, 0.5296], ["Si", 0.3329, 0.4995, 0.5303], ["Si", 0.5002, 0.8328, 0.5304], ["Si", 0.5002, 0.3341, 0.5294], ["Si", 0.666, 0.6664, 0.5297], ["Si", 0.8336, 0.0008, 0.5305], ["Si", 0.6668, 0.1667, 0.5303], ["Si", 0.8326, 0.5003, 0.5305], ["Si", 0.9999, 0.834, 0.5301], ["Si", 0.0, 0.3346, 0.531], ["C", 0.1667, 0.5, 0.5167], ["C", 0.3333, 0.8333, 0.5167], ["C", 0.1667, 1.0, 0.5167], ["C", 0.3333, 0.3333, 0.5167], ["C", 0.5, 0.6667, 0.5167], ["C", 0.5, 0.1667, 0.5167], ["C", 0.6667, 0.5, 0.5167], ["C", 0.8333, 0.8333, 0.5167], ["C", 0.6667, 1.0, 0.5167], ["C", 0.8333, 0.3333, 0.5167], ["C", 0.0, 0.6667, 0.5167], ["C", 0.0, 0.1667, 0.5167], ["Si", 0.1667, 0.5, 0.4764], ["Si", 0.3333, 0.8333, 0.4764], ["Si", 0.1667, 1.0, 0.4764], ["Si", 0.3333, 0.3333, 0.4764], ["Si", 0.5, 0.6667, 0.4764], ["Si", 0.5, 0.1667, 0.4764], ["Si", 0.6667, 0.5, 0.4764], ["Si", 0.8333, 0.8333, 0.4764], ["Si", 0.6667, 1.0, 0.4764], ["Si", 0.8333, 0.3333, 0.4764], ["Si", 0.0, 0.6667, 0.4764], ["Si", 0.0, 0.1667, 0.4764], ["C", 0.1667, 0.6667, 0.4629], ["C", 0.3333, 0.0, 0.4629], ["C", 0.1667, 0.1667, 0.4629], ["C", 0.3333, 0.5, 0.4629], ["C", 0.5, 0.8333, 0.4629], ["C", 0.5, 0.3333, 0.4629], ["C", 0.6667, 0.6667, 0.4629], ["C", 0.8333, 0.0, 0.4629], ["C", 0.6667, 0.1667, 0.4629], ["C", 0.8333, 0.5, 0.4629], ["C", 0.0, 0.8333, 0.4629], ["C", 0.0, 0.3333, 0.4629], ["Si", 0.1667, 0.6667, 0.4227], ["Si", 0.3333, 0.0, 0.4227], ["Si", 0.1667, 0.1667, 0.4227], ["Si", 0.3333, 0.5, 0.4227], ["Si", 0.5, 0.8333, 0.4227], ["Si", 0.5, 0.3333, 0.4227], ["Si", 0.6667, 0.6667, 0.4227], ["Si", 0.8333, 0.0, 0.4227], ["Si", 0.6667, 0.1667, 0.4227], ["Si", 0.8333, 0.5, 0.4227], ["Si", 0.0, 0.8333, 0.4227], ["Si", 0.0, 0.3333, 0.4227], ["C", 1.0, 0.5, 0.4095], ["C", 0.1667, 0.8333, 0.4095], ["C", 0.0, 0.0, 0.4095], ["C", 0.1667, 0.3333, 0.4095], ["C", 0.3333, 0.6667, 0.4095], ["C", 0.3333, 0.1667, 0.4095], ["C", 0.5, 0.5, 0.4095], ["C", 0.6667, 0.8333, 0.4095], ["C", 0.5, 1.0, 0.4095], ["C", 0.6667, 0.3333, 0.4095], ["C", 0.8333, 0.6667, 0.4095], ["C", 0.8333, 0.1667, 0.4095], ["Si", 1.0, 0.5, 0.3691], ["Si", 0.1667, 0.8333, 0.3691], ["Si", 0.0, 0.0, 0.3691], ["Si", 0.1667, 0.3333, 0.3691], ["Si", 0.3333, 0.6667, 0.3691], ["Si", 0.3333, 0.1667, 0.3691], ["Si", 0.5, 0.5, 0.3691], ["Si", 0.6667, 0.8333, 0.3691], ["Si", 0.5, 1.0, 0.3691], ["Si", 0.6667, 0.3333, 0.3691], ["Si", 0.8333, 0.6667, 0.3691], ["Si", 0.8333, 0.1667, 0.3691], ["C", 0.1667, 0.6667, 0.3557], ["C", 0.3333, 0.0, 0.3557], ["C", 0.1667, 0.1667, 0.3557], ["C", 0.3333, 0.5, 0.3557], ["C", 0.5, 0.8333, 0.3557], ["C", 0.5, 0.3333, 0.3557], ["C", 0.6667, 0.6667, 0.3557], ["C", 0.8333, 0.0, 0.3557], ["C", 0.6667, 0.1667, 0.3557], ["C", 0.8333, 0.5, 0.3557], ["C", 0.0, 0.8333, 0.3557], ["C", 0.0, 0.3333, 0.3557], ["H", 0.1667, 0.6667, 0.3329], ["H", 0.3333, 0.0, 0.3329], ["H", 0.1667, 0.1667, 0.3329], ["H", 0.3333, 0.5, 0.3329], ["H", 0.5, 0.8333, 0.3329], ["H", 0.5, 0.3333, 0.3329], ["H", 0.6667, 0.6667, 0.3329], ["H", 0.8333, 0.0, 0.3329], ["H", 0.6667, 0.1667, 0.3329], ["H", 0.8333, 0.5, 0.3329], ["H", 0.0, 0.8333, 0.3329], ["H", 0.0, 0.3333, 0.3329], ["Si", 0.0067, 0.5095, 0.9994], ["Si", 0.1674, 0.8302, 0.0006], ["Si", 0.9966, 0.9922, 0.0005], ["Si", 0.1609, 0.3322, 0.9998], ["Si", 0.325, 0.6691, 0.9997], ["Si", 0.335, 0.1696, 0.9988], ["Si", 0.4996, 0.5073, 0.9995], ["Si", 0.6612, 0.8289, 0.0004], ["Si", 0.503, 0.004, 0.9997], ["Si", 0.6704, 0.3384, 0.999], ["Si", 0.837, 0.6718, 0.0015], ["Si", 0.8326, 0.1706, 0.0023], ["C", 0.1664, 0.6686, 0.016], ["C", 0.3351, 0.0031, 0.0123], ["C", 0.1645, 0.165, 0.012], ["C", 0.3299, 0.5007, 0.0124], ["C", 0.4981, 0.8344, 0.0129], ["C", 0.5009, 0.3382, 0.0117], ["C", 0.6668, 0.6675, 0.0141], ["C", 0.8307, 0.9984, 0.0127], ["C", 0.6655, 0.1705, 0.014], ["C", 0.8351, 0.5029, 0.0128], ["C", 0.0029, 0.8341, 0.015], ["C", 0.9995, 0.3374, 0.0138], ["Si", 0.1665, 0.6667, 0.0545], ["Si", 0.3337, 0.0005, 0.0531], ["Si", 0.1665, 0.1662, 0.0531], ["Si", 0.3324, 0.5001, 0.0531], ["Si", 0.4993, 0.8335, 0.0534], ["Si", 0.5003, 0.3344, 0.0529], ["Si", 0.6664, 0.6666, 0.0539], ["Si", 0.8327, 0.9992, 0.0535], ["Si", 0.666, 0.1675, 0.0538], ["Si", 0.8339, 0.5004, 0.0533], ["Si", 0.0009, 0.8333, 0.0543], ["Si", 0.0005, 0.335, 0.0537], ["C", 0.1667, 0.5, 0.0669], ["C", 0.3333, 0.8333, 0.0669], ["C", 0.1667, 1.0, 0.0669], ["C", 0.3333, 0.3333, 0.0669], ["C", 0.5, 0.6667, 0.0669], ["C", 0.5, 0.1667, 0.0669], ["C", 0.6667, 0.5, 0.0669], ["C", 0.8333, 0.8333, 0.0669], ["C", 0.6667, 1.0, 0.0669], ["C", 0.8333, 0.3333, 0.0669], ["C", 0.0, 0.6667, 0.0669], ["C", 0.0, 0.1667, 0.0669], ["Si", 0.1667, 0.5, 0.1072], ["Si", 0.3333, 0.8333, 0.1072], ["Si", 0.1667, 1.0, 0.1072], ["Si", 0.3333, 0.3333, 0.1072], ["Si", 0.5, 0.6667, 0.1072], ["Si", 0.5, 0.1667, 0.1072], ["Si", 0.6667, 0.5, 0.1072], ["Si", 0.8333, 0.8333, 0.1072], ["Si", 0.6667, 1.0, 0.1072], ["Si", 0.8333, 0.3333, 0.1072], ["Si", 0.0, 0.6667, 0.1072], ["Si", 0.0, 0.1667, 0.1072], ["C", 0.1667, 0.6667, 0.1207], ["C", 0.3333, 0.0, 0.1207], ["C", 0.1667, 0.1667, 0.1207], ["C", 0.3333, 0.5, 0.1207], ["C", 0.5, 0.8333, 0.1207], ["C", 0.5, 0.3333, 0.1207], ["C", 0.6667, 0.6667, 0.1207], ["C", 0.8333, 0.0, 0.1207], ["C", 0.6667, 0.1667, 0.1207], ["C", 0.8333, 0.5, 0.1207], ["C", 0.0, 0.8333, 0.1207], ["C", 0.0, 0.3333, 0.1207], ["Si", 0.1667, 0.6667, 0.1609], ["Si", 0.3333, 0.0, 0.1609], ["Si", 0.1667, 0.1667, 0.1609], ["Si", 0.3333, 0.5, 0.1609], ["Si", 0.5, 0.8333, 0.1609], ["Si", 0.5, 0.3333, 0.1609], ["Si", 0.6667, 0.6667, 0.1609], ["Si", 0.8333, 0.0, 0.1609], ["Si", 0.6667, 0.1667, 0.1609], ["Si", 0.8333, 0.5, 0.1609], ["Si", 0.0, 0.8333, 0.1609], ["Si", 0.0, 0.3333, 0.1609], ["C", 1.0, 0.5, 0.1742], ["C", 0.1667, 0.8333, 0.1742], ["C", 0.0, 0.0, 0.1742], ["C", 0.1667, 0.3333, 0.1742], ["C", 0.3333, 0.6667, 0.1742], ["C", 0.3333, 0.1667, 0.1742], ["C", 0.5, 0.5, 0.1742], ["C", 0.6667, 0.8333, 0.1742], ["C", 0.5, 1.0, 0.1742], ["C", 0.6667, 0.3333, 0.1742], ["C", 0.8333, 0.6667, 0.1742], ["C", 0.8333, 0.1667, 0.1742], ["Si", 1.0, 0.5, 0.2145], ["Si", 0.1667, 0.8333, 0.2145], ["Si", 0.0, 0.0, 0.2145], ["Si", 0.1667, 0.3333, 0.2145], ["Si", 0.3333, 0.6667, 0.2145], ["Si", 0.3333, 0.1667, 0.2145], ["Si", 0.5, 0.5, 0.2145], ["Si", 0.6667, 0.8333, 0.2145], ["Si", 0.5, 1.0, 0.2145], ["Si", 0.6667, 0.3333, 0.2145], ["Si", 0.8333, 0.6667, 0.2145], ["Si", 0.8333, 0.1667, 0.2145], ["C", 0.1667, 0.6667, 0.2279], ["C", 0.3333, 0.0, 0.2279], ["C", 0.1667, 0.1667, 0.2279], ["C", 0.3333, 0.5, 0.2279], ["C", 0.5, 0.8333, 0.2279], ["C", 0.5, 0.3333, 0.2279], ["C", 0.6667, 0.6667, 0.2279], ["C", 0.8333, 0.0, 0.2279], ["C", 0.6667, 0.1667, 0.2279], ["C", 0.8333, 0.5, 0.2279], ["C", 0.0, 0.8333, 0.2279], ["C", 0.0, 0.3333, 0.2279], ["H", 0.1667, 0.6667, 0.2507], ["H", 0.3333, 0.0, 0.2507], ["H", 0.1667, 0.1667, 0.2507], ["H", 0.3333, 0.5, 0.2507], ["H", 0.5, 0.8333, 0.2507], ["H", 0.5, 0.3333, 0.2507], ["H", 0.6667, 0.6667, 0.2507], ["H", 0.8333, 0.0, 0.2507], ["H", 0.6667, 0.1667, 0.2507], ["H", 0.8333, 0.5, 0.2507], ["H", 0.0, 0.8333, 0.2507], ["H", 0.0, 0.3333, 0.2507], ["O", 0.796, 0.6081, 0.8343], ["O", 0.3005, 0.6767, 0.9659], ["O", 0.638, 0.0194, 0.8119], ["O", 0.377, 0.1886, 0.9129], ["O", 0.405, 0.563, 0.6566], ["O", 0.1915, 0.5659, 0.6617], ["O", 0.9612, 0.2708, 0.8753], ["B", 0.0857, 0.8078, 0.6799], ["B", 0.4791, 0.7402, 0.7539], ["O", 0.6599, 0.2022, 0.8702], ["B", 0.091, 0.2235, 0.943], ["O", 0.7886, 0.8949, 0.8981], ["B", 0.7201, 0.3863, 0.937], ["O", 0.5453, 0.7688, 0.7806], ["O", 0.4635, 0.3804, 0.663], ["O", 0.8206, 0.1611, 0.6201], ["B", 0.5845, 0.2718, 0.867], ["O", 0.2552, 0.1317, 0.7668], ["O", 0.8711, 0.4342, 0.8407], ["B", 0.2495, 0.2522, 0.7718], ["B", 0.5131, 0.0269, 0.6457], ["B", 0.67, 0.1155, 0.7892], ["B", 0.3042, 0.5921, 0.6449], ["B", 0.759, 0.6889, 0.8172], ["O", 0.7429, 0.7366, 0.661], ["O", 0.8261, 0.1758, 0.9683], ["O", 0.188, 0.7771, 0.8772], ["Nb", 0.5567, 0.8201, 0.8192], ["O", 0.5015, 0.1431, 0.6537], ["O", 0.0133, 0.4575, 0.6968], ["O", 0.6312, 0.3158, 0.6181], ["O", 0.5438, 0.9494, 0.6648], ["O", 0.0328, 0.7038, 0.6586], ["O", 0.1615, 0.8236, 0.6172], ["B", 0.3919, 0.1011, 0.8334], ["B", 0.3055, 0.1843, 0.9375], ["B", 0.6934, 0.5202, 0.898], ["B", 0.2289, 0.4053, 0.7798], ["B", 0.1194, 0.6787, 0.8992], ["O", 0.527, 0.6782, 0.9224], ["O", 0.2447, 0.2467, 0.8783], ["O", 0.1626, 0.8057, 0.9666], ["Nb", 0.9321, 0.5533, 0.7186], ["O", 0.7854, 0.3317, 0.9199], ["O", 0.2129, 0.4714, 0.8396], ["B", 0.0597, 0.4536, 0.6704], ["B", 0.0663, 0.6975, 0.6313], ["O", 0.7443, 0.6596, 0.8897], ["B", 0.6802, 0.9918, 0.6742], ["O", 0.8479, 0.6967, 0.967], ["O", 0.9932, 0.5538, 0.8911], ["O", 0.5041, 0.4958, 0.618], ["O", 0.4138, 0.4203, 0.7122], ["B", 0.2387, 0.915, 0.8688], ["B", 0.4579, 0.4805, 0.6457], ["B", 0.1158, 0.165, 0.632], ["O", 0.1542, 0.2945, 0.7605], ["O", 0.2034, 0.006, 0.8827], ["O", 0.502, 0.5391, 0.9646], ["O", 0.2083, 0.5131, 0.7897], ["Nb", 0.1205, 0.2778, 0.8539], ["O", 0.3525, 0.1795, 0.9641], ["O", 0.5965, 0.0665, 0.7644], ["O", 0.1503, 0.1689, 0.6598], ["B", 0.2563, 0.5633, 0.8169], ["O", 0.1752, 0.1746, 0.932], ["B", 0.6826, 0.7634, 0.6843], ["O", 0.4954, 0.9852, 0.6177], ["O", 0.0355, 0.541, 0.9656], ["O", 0.3236, 0.6543, 0.6185], ["B", 0.8366, 0.5136, 0.8245], ["O", 0.6379, 0.801, 0.9652], ["B", 0.3991, 0.3322, 0.6898], ["O", 0.8439, 0.5062, 0.7937], ["B", 0.8597, 0.6352, 0.7768], ["B", 0.751, 0.7535, 0.6325], ["B", 0.4925, 0.5661, 0.7176], ["O", 0.7722, 0.2563, 0.7935], ["O", 0.3298, 0.3683, 0.7908], ["O", 0.1381, 0.3172, 0.9654], ["O", 0.6827, 0.3423, 0.9645], ["O", 0.0281, 0.0348, 0.6182], ["O", 0.3526, 0.7061, 0.8215], ["B", 0.3338, 0.0779, 0.7793], ["B", 0.8331, 0.3778, 0.7769], ["O", 0.9282, 0.6665, 0.7532], ["Nb", 0.5912, 0.8503, 0.9003], ["O", 0.5423, 0.8332, 0.8634], ["O", 0.7948, 0.1285, 0.6702], ["O", 0.4347, 0.8327, 0.7446], ["O", 0.7989, 0.7073, 0.7894], ["B", 0.9232, 0.8244, 0.9522], ["O", 0.6549, 0.4151, 0.8772], ["O", 0.318, 0.963, 0.8438], ["O", 0.3671, 0.1799, 0.6172], ["O", 0.4009, 0.13, 0.8051], ["O", 0.8224, 0.6954, 0.6177], ["O", 0.8771, 0.4004, 0.7509], ["O", 0.5191, 0.0162, 0.9649], ["O", 0.9799, 0.9575, 0.9659], ["O", 0.6857, 0.8212, 0.6187], ["B", 0.4989, 0.2223, 0.6307], ["O", 0.961, 0.1744, 0.9291], ["O", 0.982, 0.3464, 0.6509], ["O", 0.4679, 0.9139, 0.9177], ["O", 0.9277, 0.815, 0.9233], ["O", 0.46, 0.2197, 0.8517], ["O", 0.7671, 0.4987, 0.7035], ["O", 0.6145, 0.6535, 0.7031], ["B", 0.557, 0.9982, 0.9388], ["O", 0.6845, 0.7506, 0.8282], ["B", 0.2039, 0.0967, 0.676], ["B", 0.8642, 0.2145, 0.6475], ["B", 0.458, 0.9567, 0.7579], ["Nb", 0.8561, 0.3639, 0.8804], ["O", 0.7006, 0.0467, 0.9283], ["B", 0.8234, 0.7892, 0.9037], ["B", 0.5522, 0.6694, 0.9511], ["O", 0.0535, 0.1522, 0.8272], ["O", 0.447, 0.6156, 0.7403], ["O", 0.1765, 0.6906, 0.9247], ["O", 0.3429, 0.972, 0.7648], ["O", 0.7006, 0.8963, 0.6901], ["O", 0.1675, 0.2983, 0.6184], ["O", 0.0664, 0.754, 0.7064], ["B", 0.834, 0.1383, 0.9416], ["B", 0.1664, 0.676, 0.9548], ["O", 0.3149, 0.1853, 0.694], ["B", 0.277, 0.1485, 0.8903], ["O", 0.6858, 0.4853, 0.926], ["O", 0.1485, 0.9524, 0.6738], ["O", 0.0058, 0.5634, 0.6179]]}, "structure_after_r2scan": {"lattice_angstrom": [[9.228, 5.328, 0.0], [-9.228, 5.328, 0.0], [0.0, 0.0, 46.957]], "sites_fractional": [["Si", 0.0016, 0.5113, 0.5844], ["Si", 0.1672, 0.8327, 0.5827], ["Si", 0.0047, 0.0044, 0.583], ["Si", 0.1661, 0.3271, 0.5837], ["Si", 0.3314, 0.6625, 0.5842], ["Si", 0.3391, 0.1683, 0.5823], ["Si", 0.4994, 0.4984, 0.5827], ["Si", 0.6697, 0.8313, 0.5837], ["Si", 0.4993, 0.9961, 0.5833], ["Si", 0.6611, 0.3316, 0.5833], ["Si", 0.8301, 0.6698, 0.5827], ["Si", 0.8321, 0.1683, 0.5851], ["C", 0.1697, 0.6681, 0.5695], ["C", 0.3341, 0.9988, 0.5701], ["C", 0.1705, 0.1661, 0.5691], ["C", 0.3311, 0.4966, 0.5708], ["C", 0.5007, 0.8298, 0.5712], ["C", 0.5002, 0.3348, 0.5687], ["C", 0.6639, 0.6652, 0.5691], ["C", 0.8348, 0.0024, 0.5711], ["C", 0.6661, 0.166, 0.5707], ["C", 0.83, 0.5001, 0.5711], ["C", 0.0003, 0.8347, 0.5702], ["C", 0.0006, 0.3374, 0.5727], ["Si", 0.1674, 0.6667, 0.5298], ["Si", 0.3332, 0.9995, 0.5299], ["Si", 0.1677, 0.1665, 0.5296], ["Si", 0.3326, 0.4991, 0.5302], ["Si", 0.5, 0.8322, 0.5304], ["Si", 0.5, 0.3338, 0.5294], ["Si", 0.6659, 0.6661, 0.5296], ["Si", 0.8333, 0.0004, 0.5304], ["Si", 0.6666, 0.1664, 0.5303], ["Si", 0.8323, 0.4997, 0.5304], ["Si", 0.0, 0.8338, 0.53], ["Si", 0.0001, 0.3344, 0.531], ["C", 0.1667, 0.5, 0.5167], ["C", 0.3333, 0.8333, 0.5167], ["C", 0.1667, 1.0, 0.5167], ["C", 0.3333, 0.3333, 0.5167], ["C", 0.5, 0.6667, 0.5167], ["C", 0.5, 0.1667, 0.5167], ["C", 0.6667, 0.5, 0.5167], ["C", 0.8333, 0.8333, 0.5167], ["C", 0.6667, 1.0, 0.5167], ["C", 0.8333, 0.3333, 0.5167], ["C", 0.0, 0.6667, 0.5167], ["C", 0.0, 0.1667, 0.5167], ["Si", 0.1667, 0.5, 0.4764], ["Si", 0.3333, 0.8333, 0.4764], ["Si", 0.1667, 1.0, 0.4764], ["Si", 0.3333, 0.3333, 0.4764], ["Si", 0.5, 0.6667, 0.4764], ["Si", 0.5, 0.1667, 0.4764], ["Si", 0.6667, 0.5, 0.4764], ["Si", 0.8333, 0.8333, 0.4764], ["Si", 0.6667, 1.0, 0.4764], ["Si", 0.8333, 0.3333, 0.4764], ["Si", 0.0, 0.6667, 0.4764], ["Si", 0.0, 0.1667, 0.4764], ["C", 0.1667, 0.6667, 0.4629], ["C", 0.3333, 0.0, 0.4629], ["C", 0.1667, 0.1667, 0.4629], ["C", 0.3333, 0.5, 0.4629], ["C", 0.5, 0.8333, 0.4629], ["C", 0.5, 0.3333, 0.4629], ["C", 0.6667, 0.6667, 0.4629], ["C", 0.8333, 0.0, 0.4629], ["C", 0.6667, 0.1667, 0.4629], ["C", 0.8333, 0.5, 0.4629], ["C", 0.0, 0.8333, 0.4629], ["C", 0.0, 0.3333, 0.4629], ["Si", 0.1667, 0.6667, 0.4227], ["Si", 0.3333, 0.0, 0.4227], ["Si", 0.1667, 0.1667, 0.4227], ["Si", 0.3333, 0.5, 0.4227], ["Si", 0.5, 0.8333, 0.4227], ["Si", 0.5, 0.3333, 0.4227], ["Si", 0.6667, 0.6667, 0.4227], ["Si", 0.8333, 0.0, 0.4227], ["Si", 0.6667, 0.1667, 0.4227], ["Si", 0.8333, 0.5, 0.4227], ["Si", 0.0, 0.8333, 0.4227], ["Si", 0.0, 0.3333, 0.4227], ["C", 1.0, 0.5, 0.4095], ["C", 0.1667, 0.8333, 0.4095], ["C", 0.0, 0.0, 0.4095], ["C", 0.1667, 0.3333, 0.4095], ["C", 0.3333, 0.6667, 0.4095], ["C", 0.3333, 0.1667, 0.4095], ["C", 0.5, 0.5, 0.4095], ["C", 0.6667, 0.8333, 0.4095], ["C", 0.5, 1.0, 0.4095], ["C", 0.6667, 0.3333, 0.4095], ["C", 0.8333, 0.6667, 0.4095], ["C", 0.8333, 0.1667, 0.4095], ["Si", 1.0, 0.5, 0.3691], ["Si", 0.1667, 0.8333, 0.3691], ["Si", 0.0, 0.0, 0.3691], ["Si", 0.1667, 0.3333, 0.3691], ["Si", 0.3333, 0.6667, 0.3691], ["Si", 0.3333, 0.1667, 0.3691], ["Si", 0.5, 0.5, 0.3691], ["Si", 0.6667, 0.8333, 0.3691], ["Si", 0.5, 1.0, 0.3691], ["Si", 0.6667, 0.3333, 0.3691], ["Si", 0.8333, 0.6667, 0.3691], ["Si", 0.8333, 0.1667, 0.3691], ["C", 0.1667, 0.6667, 0.3557], ["C", 0.3333, 0.0, 0.3557], ["C", 0.1667, 0.1667, 0.3557], ["C", 0.3333, 0.5, 0.3557], ["C", 0.5, 0.8333, 0.3557], ["C", 0.5, 0.3333, 0.3557], ["C", 0.6667, 0.6667, 0.3557], ["C", 0.8333, 0.0, 0.3557], ["C", 0.6667, 0.1667, 0.3557], ["C", 0.8333, 0.5, 0.3557], ["C", 0.0, 0.8333, 0.3557], ["C", 0.0, 0.3333, 0.3557], ["H", 0.1667, 0.6667, 0.3329], ["H", 0.3333, 0.0, 0.3329], ["H", 0.1667, 0.1667, 0.3329], ["H", 0.3333, 0.5, 0.3329], ["H", 0.5, 0.8333, 0.3329], ["H", 0.5, 0.3333, 0.3329], ["H", 0.6667, 0.6667, 0.3329], ["H", 0.8333, 0.0, 0.3329], ["H", 0.6667, 0.1667, 0.3329], ["H", 0.8333, 0.5, 0.3329], ["H", 0.0, 0.8333, 0.3329], ["H", 0.0, 0.3333, 0.3329], ["Si", 0.0064, 0.5072, 0.9996], ["Si", 0.1668, 0.8284, 0.0007], ["Si", 0.9981, 0.9909, 0.0001], ["Si", 0.1616, 0.3315, 0.0001], ["Si", 0.3257, 0.6674, 0.0], ["Si", 0.3337, 0.1672, 0.9986], ["Si", 0.4994, 0.503, 0.0003], ["Si", 0.6603, 0.826, 0.0002], ["Si", 0.5033, 0.0023, 0.9997], ["Si", 0.6715, 0.336, 0.999], ["Si", 0.836, 0.6698, 0.0016], ["Si", 0.8333, 0.1681, 0.0024], ["C", 0.1665, 0.667, 0.016], ["C", 0.3349, 0.0014, 0.012], ["C", 0.1646, 0.1639, 0.012], ["C", 0.3305, 0.4993, 0.0125], ["C", 0.4985, 0.8332, 0.0128], ["C", 0.5011, 0.3347, 0.0115], ["C", 0.6664, 0.6655, 0.0142], ["C", 0.8311, 0.9958, 0.0122], ["C", 0.6662, 0.1684, 0.0138], ["C", 0.835, 0.5015, 0.0127], ["C", 0.0026, 0.8325, 0.0149], ["C", 0.9995, 0.3356, 0.0139], ["Si", 0.1664, 0.6665, 0.0545], ["Si", 0.3336, 0.0001, 0.053], ["Si", 0.1662, 0.1657, 0.0531], ["Si", 0.3323, 0.4999, 0.0532], ["Si", 0.4994, 0.8333, 0.0534], ["Si", 0.5004, 0.3336, 0.0529], ["Si", 0.6665, 0.6664, 0.054], ["Si", 0.8327, 0.9984, 0.0534], ["Si", 0.6661, 0.1672, 0.0538], ["Si", 0.8339, 0.5002, 0.0533], ["Si", 0.0009, 0.8331, 0.0542], ["Si", 0.0003, 0.3348, 0.0538], ["C", 0.1667, 0.5, 0.0669], ["C", 0.3333, 0.8333, 0.0669], ["C", 0.1667, 1.0, 0.0669], ["C", 0.3333, 0.3333, 0.0669], ["C", 0.5, 0.6667, 0.0669], ["C", 0.5, 0.1667, 0.0669], ["C", 0.6667, 0.5, 0.0669], ["C", 0.8333, 0.8333, 0.0669], ["C", 0.6667, 1.0, 0.0669], ["C", 0.8333, 0.3333, 0.0669], ["C", 0.0, 0.6667, 0.0669], ["C", 0.0, 0.1667, 0.0669], ["Si", 0.1667, 0.5, 0.1072], ["Si", 0.3333, 0.8333, 0.1072], ["Si", 0.1667, 1.0, 0.1072], ["Si", 0.3333, 0.3333, 0.1072], ["Si", 0.5, 0.6667, 0.1072], ["Si", 0.5, 0.1667, 0.1072], ["Si", 0.6667, 0.5, 0.1072], ["Si", 0.8333, 0.8333, 0.1072], ["Si", 0.6667, 1.0, 0.1072], ["Si", 0.8333, 0.3333, 0.1072], ["Si", 0.0, 0.6667, 0.1072], ["Si", 0.0, 0.1667, 0.1072], ["C", 0.1667, 0.6667, 0.1207], ["C", 0.3333, 0.0, 0.1207], ["C", 0.1667, 0.1667, 0.1207], ["C", 0.3333, 0.5, 0.1207], ["C", 0.5, 0.8333, 0.1207], ["C", 0.5, 0.3333, 0.1207], ["C", 0.6667, 0.6667, 0.1207], ["C", 0.8333, 0.0, 0.1207], ["C", 0.6667, 0.1667, 0.1207], ["C", 0.8333, 0.5, 0.1207], ["C", 0.0, 0.8333, 0.1207], ["C", 0.0, 0.3333, 0.1207], ["Si", 0.1667, 0.6667, 0.1609], ["Si", 0.3333, 0.0, 0.1609], ["Si", 0.1667, 0.1667, 0.1609], ["Si", 0.3333, 0.5, 0.1609], ["Si", 0.5, 0.8333, 0.1609], ["Si", 0.5, 0.3333, 0.1609], ["Si", 0.6667, 0.6667, 0.1609], ["Si", 0.8333, 0.0, 0.1609], ["Si", 0.6667, 0.1667, 0.1609], ["Si", 0.8333, 0.5, 0.1609], ["Si", 0.0, 0.8333, 0.1609], ["Si", 0.0, 0.3333, 0.1609], ["C", 1.0, 0.5, 0.1742], ["C", 0.1667, 0.8333, 0.1742], ["C", 0.0, 0.0, 0.1742], ["C", 0.1667, 0.3333, 0.1742], ["C", 0.3333, 0.6667, 0.1742], ["C", 0.3333, 0.1667, 0.1742], ["C", 0.5, 0.5, 0.1742], ["C", 0.6667, 0.8333, 0.1742], ["C", 0.5, 1.0, 0.1742], ["C", 0.6667, 0.3333, 0.1742], ["C", 0.8333, 0.6667, 0.1742], ["C", 0.8333, 0.1667, 0.1742], ["Si", 1.0, 0.5, 0.2145], ["Si", 0.1667, 0.8333, 0.2145], ["Si", 0.0, 0.0, 0.2145], ["Si", 0.1667, 0.3333, 0.2145], ["Si", 0.3333, 0.6667, 0.2145], ["Si", 0.3333, 0.1667, 0.2145], ["Si", 0.5, 0.5, 0.2145], ["Si", 0.6667, 0.8333, 0.2145], ["Si", 0.5, 1.0, 0.2145], ["Si", 0.6667, 0.3333, 0.2145], ["Si", 0.8333, 0.6667, 0.2145], ["Si", 0.8333, 0.1667, 0.2145], ["C", 0.1667, 0.6667, 0.2279], ["C", 0.3333, 0.0, 0.2279], ["C", 0.1667, 0.1667, 0.2279], ["C", 0.3333, 0.5, 0.2279], ["C", 0.5, 0.8333, 0.2279], ["C", 0.5, 0.3333, 0.2279], ["C", 0.6667, 0.6667, 0.2279], ["C", 0.8333, 0.0, 0.2279], ["C", 0.6667, 0.1667, 0.2279], ["C", 0.8333, 0.5, 0.2279], ["C", 0.0, 0.8333, 0.2279], ["C", 0.0, 0.3333, 0.2279], ["H", 0.1667, 0.6667, 0.2507], ["H", 0.3333, 0.0, 0.2507], ["H", 0.1667, 0.1667, 0.2507], ["H", 0.3333, 0.5, 0.2507], ["H", 0.5, 0.8333, 0.2507], ["H", 0.5, 0.3333, 0.2507], ["H", 0.6667, 0.6667, 0.2507], ["H", 0.8333, 0.0, 0.2507], ["H", 0.6667, 0.1667, 0.2507], ["H", 0.8333, 0.5, 0.2507], ["H", 0.0, 0.8333, 0.2507], ["H", 0.0, 0.3333, 0.2507], ["O", 0.8457, 0.6097, 0.8392], ["O", 0.3013, 0.6747, 0.9661], ["O", 0.6632, 0.9956, 0.8152], ["O", 0.353, 0.1344, 0.9142], ["O", 0.3893, 0.5402, 0.6564], ["O", 0.189, 0.5652, 0.6623], ["O", 0.9425, 0.2032, 0.8718], ["B", 0.0716, 0.7967, 0.6804], ["B", 0.5201, 0.7058, 0.7582], ["O", 0.6766, 0.2273, 0.8753], ["B", 0.1003, 0.2377, 0.9422], ["O", 0.799, 0.882, 0.903], ["B", 0.7293, 0.3763, 0.9369], ["O", 0.5793, 0.743, 0.7853], ["O", 0.4667, 0.3709, 0.661], ["O", 0.821, 0.1616, 0.6199], ["B", 0.5845, 0.2727, 0.8668], ["O", 0.2859, 0.0887, 0.7665], ["O", 0.8941, 0.419, 0.846], ["B", 0.2788, 0.2072, 0.7728], ["B", 0.5124, 0.0228, 0.6454], ["B", 0.6979, 0.0895, 0.7921], ["B", 0.2981, 0.583, 0.6449], ["B", 0.8024, 0.6858, 0.8221], ["O", 0.7158, 0.7026, 0.6595], ["O", 0.8292, 0.1711, 0.9683], ["O", 0.2235, 0.7255, 0.8748], ["Nb", 0.5851, 0.7957, 0.8235], ["O", 0.5016, 0.1391, 0.6533], ["O", 0.0051, 0.4539, 0.6968], ["O", 0.6296, 0.3131, 0.6179], ["O", 0.545, 0.9455, 0.6644], ["O", 0.0259, 0.6962, 0.6586], ["O", 0.1574, 0.8192, 0.6174], ["B", 0.4219, 0.0634, 0.8329], ["B", 0.2974, 0.1729, 0.9369], ["B", 0.6812, 0.5026, 0.896], ["B", 0.2623, 0.3616, 0.782], ["B", 0.1549, 0.642, 0.8988], ["O", 0.5276, 0.6592, 0.9228], ["O", 0.2186, 0.16, 0.8754], ["O", 0.1596, 0.8014, 0.9666], ["Nb", 0.9354, 0.5452, 0.7225], ["O", 0.8147, 0.3345, 0.9224], ["O", 0.2279, 0.4179, 0.8417], ["B", 0.0565, 0.4528, 0.6705], ["B", 0.0623, 0.6927, 0.6313], ["O", 0.7543, 0.6486, 0.8908], ["B", 0.6834, 0.9891, 0.6725], ["O", 0.8468, 0.6954, 0.9669], ["O", 0.0603, 0.4957, 0.8924], ["O", 0.5053, 0.4967, 0.6174], ["O", 0.4352, 0.4054, 0.7112], ["B", 0.2722, 0.8665, 0.8683], ["B", 0.4542, 0.4709, 0.6446], ["B", 0.1131, 0.161, 0.6317], ["O", 0.1925, 0.2588, 0.7609], ["O", 0.2215, 0.943, 0.8823], ["O", 0.5039, 0.529, 0.9652], ["O", 0.2459, 0.4713, 0.7921], ["Nb", 0.1117, 0.2202, 0.8532], ["O", 0.3424, 0.1725, 0.9638], ["O", 0.6427, 0.0341, 0.7661], ["O", 0.1455, 0.1629, 0.6596], ["B", 0.2862, 0.5153, 0.8199], ["O", 0.1911, 0.2022, 0.9294], ["B", 0.6749, 0.7525, 0.6824], ["O", 0.4937, 0.9807, 0.6176], ["O", 0.0363, 0.5381, 0.9656], ["O", 0.3213, 0.6481, 0.6188], ["B", 0.8694, 0.5034, 0.8293], ["O", 0.6333, 0.7931, 0.9647], ["B", 0.4062, 0.319, 0.6879], ["O", 0.8693, 0.4895, 0.7986], ["B", 0.8984, 0.6246, 0.782], ["B", 0.7422, 0.7395, 0.6316], ["B", 0.5107, 0.5464, 0.7194], ["O", 0.7858, 0.2351, 0.797], ["O", 0.3539, 0.3145, 0.7938], ["O", 0.1414, 0.3224, 0.9656], ["O", 0.6871, 0.3379, 0.9644], ["O", 0.0262, 0.0318, 0.6178], ["O", 0.3846, 0.6559, 0.8257], ["B", 0.3701, 0.0368, 0.7774], ["B", 0.845, 0.3571, 0.7805], ["O", 0.9776, 0.6604, 0.7596], ["Nb", 0.6023, 0.838, 0.9035], ["O", 0.5634, 0.8214, 0.8661], ["O", 0.7927, 0.1297, 0.6697], ["O", 0.4869, 0.8001, 0.7452], ["O", 0.8362, 0.6973, 0.794], ["B", 0.9363, 0.821, 0.9525], ["O", 0.607, 0.4084, 0.874], ["O", 0.3609, 0.9276, 0.8448], ["O", 0.3658, 0.1769, 0.6171], ["O", 0.4304, 0.0746, 0.8039], ["O", 0.8215, 0.6904, 0.6172], ["O", 0.8779, 0.3813, 0.7539], ["O", 0.5225, 0.0154, 0.9647], ["O", 0.9904, 0.9569, 0.965], ["O", 0.6855, 0.8166, 0.6185], ["B", 0.4979, 0.2204, 0.6306], ["O", 0.9681, 0.1867, 0.9283], ["O", 0.9828, 0.346, 0.6508], ["O", 0.4741, 0.9012, 0.9185], ["O", 0.9466, 0.8034, 0.9237], ["O", 0.4737, 0.1887, 0.8485], ["O", 0.7633, 0.498, 0.713], ["O", 0.6049, 0.6612, 0.7041], ["B", 0.5609, 0.9931, 0.9392], ["O", 0.7279, 0.7476, 0.833], ["B", 0.1957, 0.0869, 0.6754], ["B", 0.8641, 0.2145, 0.6472], ["B", 0.5081, 0.9265, 0.7574], ["Nb", 0.8839, 0.3327, 0.8837], ["O", 0.7062, 0.0463, 0.9279], ["B", 0.8349, 0.7747, 0.9059], ["B", 0.5521, 0.6575, 0.9519], ["O", 0.051, 0.112, 0.8237], ["O", 0.4884, 0.5751, 0.7473], ["O", 0.1788, 0.6911, 0.9249], ["O", 0.3924, 0.9462, 0.7603], ["O", 0.7145, 0.8942, 0.6853], ["O", 0.1661, 0.2946, 0.6182], ["O", 0.0498, 0.7419, 0.707], ["B", 0.8394, 0.1422, 0.9415], ["B", 0.1669, 0.673, 0.9553], ["O", 0.3152, 0.1735, 0.6917], ["B", 0.2665, 0.0811, 0.8902], ["O", 0.6785, 0.4546, 0.9229], ["O", 0.1312, 0.9415, 0.6748], ["O", 0.0037, 0.5597, 0.6177]]}, "definitions": "The barrier for holes is the channel's valence edge less the insulator's, and that for electrons is the insulator's conduction edge less the channel's. By our own rule, the glass's valence edge passes over one filled level for every 20 anions, which in oxides usually puts it 0.2 to 0.7 eV under the highest, and with nitrogen can put it further. Its conduction edge passes over up to as many empty levels that are spread over fewer than ten atoms.", "run_times": ["r²SCAN and HSE06 on the channel's crystal (8 atoms): 8 s on 16 vCPUs (Intel Xeon).", "melt, quench and vibrations of the glass with PET-MAD, 6 runs (130 atoms): 2,353 to 3,696 s each on 4 vCPUs (AMD EPYC).", "r²SCAN relaxation of the glass in the DFT code, 6 runs (130 atoms): 389 to 1,082 s each on 16 vCPUs (AMD EPYC, Intel Xeon).", "levels of the glass in the DFT code, once with HSE06 and twice with dielectric-dependent PBE0, 6 runs (130 atoms): 243 to 851 s each on 16 vCPUs (AMD EPYC, Intel Xeon).", "melt and quench of the insulator on the channel with PET-MAD, 10 runs (300 atoms): 945 to 2,465 s each on 16 vCPUs (AMD EPYC).", "r²SCAN relaxation of the stack in the DFT code, 10 runs (396 atoms): 237 to 550 s each on 16 vCPUs (AMD EPYC, Intel Xeon)."]}